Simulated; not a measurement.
{"formula": "GdZnPO", "space_group": "R-3m", "property": "lattice thermal conductivity", "of": {"temperature_K": 600}, "method": {"name": "the phonons' Boltzmann equation with three-phonon, four-phonon and isotope scattering but none by spins, and wave-like tunnelling between branches, on forces from r²SCAN", "program": "The DFT code, phono3py 4.13 and FourPhonon 1.3, with our own scripts for the force constants", "known_error": "In our test of r²SCAN near 300 K on 7 crystals with such strongly damped phonons, it was typically a factor of 1.4 from the measured value, and mostly too low. None of those was a metal or a magnet, or held hydrogen."}, "notes": ["The crystal is taken as perfectly ordered, and any mixing of its elements on one kind of site, as in a solid solution, would usually lower the conductivity, and greatly if their masses differ widely.", "The conductivity is a mean over directions, for the perfect lattice as it is at 0 K, whether or not that survives to this temperature.", "The force constants were fitted to the forces in 54 randomly displaced supercells, with Born charges found by perturbation theory with PBEsol, on the crystal as relaxed in that.", "The strongest bonds set the cubic forces' share, which says little of a loosely held atom.", "The carriers' medians are weighted by the heat that each mode carries, and that of the free path needn't be the product of the other two. These medians follow whichever modes still carry the heat, so more scattering can raise them.", "Branches are counted from the lowest at each wavevector.", "The phonons' mesh has 1,521 wavevectors, and a listed mode's share of the heat is that of all its equivalent wavevectors together. The modes nearest Γ also stand for the longer waves that the mesh misses, so their shares, and those of the lowest frequencies, depend on the mesh.", "Tunnelling between branches is in the conductivity, and is left out of the shares of the heat and of the medians.", "The heat capacity and the diffusivity too are the vibrations' alone.", "Wavevectors q are in the reciprocal axes of the conventional cell.", "The remaining notes are on the crystal's structure and ground state.", "The gap in r²SCAN is typically 20 to 30% too narrow, by our tests.", "r²SCAN can choose the wrong magnetic order, or give one to a crystal that really has none."], "caution": "Some of these results are doubtful; see the notes after them.", "values": {"conductivity_W_per_m_K": 4.0, "conductivity_by_axis_W_per_m_K": {"a": 4.7, "b": 4.7, "c": 2.6}, "isotopically_pure_conductivity_W_per_m_K": 4.0, "conductivity_in_100_nm_grains_W_per_m_K": 2.7, "conductivity_by_axis_within_one_100_nm_grain_W_per_m_K": {"a": 3.2, "b": 3.2, "c": 1.6}, "frequency_below_which_heat_is_carried_in_100_nm_grains_cm-1": {"50%": 72, "90%": 133}, "percent_of_heat_by_the_lowest_three_branches_in_100_nm_grains": 69, "lattice_thermal_diffusivity_mm2_per_s": 1.7, "isochoric_heat_capacity_MJ_per_m3_K": 2.38, "heat_carriers": {"median_free_path_nm": 31, "median_speed_km_per_s": 2.6, "median_lifetime_ps": 13, "percent_of_heat_capacity_that_carries_half_the_heat": 0.7}, "frequency_below_which_heat_is_carried_cm-1": {"50%": 50, "90%": 118}, "percent_of_heat_by_frequency_cm-1": {"0 to 20": 4, "20 to 40": 24, "40 to 60": 30, "60 to 80": 13, "80 to 100": 13, "100 to 120": 7, "120 to 140": 4, "140 to 160": 2, "over 160": 4}, "percent_of_heat_by_branch": {"1": 27, "2": 27, "3": 25, "4": 4, "5": 4, "6": 2, "7 to 24": 12}, "modes_that_carry_the_most_heat": [{"branch": 3, "at": "q = (1/13, 0, 0)", "equivalent_wavevectors": 6, "frequency_cm-1": 40, "speed_km_per_s": 5.2, "lifetime_ps": 30, "percent_of_heat": 5.5}, {"branch": 3, "at": "q = (0, 1/13, 1/3)", "equivalent_wavevectors": 6, "frequency_cm-1": 44, "speed_km_per_s": 5.0, "lifetime_ps": 30, "percent_of_heat": 4.3}, {"branch": 2, "at": "q = (1/13, 0, 0)", "equivalent_wavevectors": 6, "frequency_cm-1": 22, "speed_km_per_s": 2.8, "lifetime_ps": 68, "percent_of_heat": 3.8}, {"branch": 1, "at": "q = (1/13, 0, 1/3)", "equivalent_wavevectors": 6, "frequency_cm-1": 25, "speed_km_per_s": 2.8, "lifetime_ps": 80, "percent_of_heat": 3.7}, {"branch": 1, "at": "q = (1/13, 0, 0)", "equivalent_wavevectors": 6, "frequency_cm-1": 22, "speed_km_per_s": 2.9, "lifetime_ps": 43, "percent_of_heat": 2.5}, {"branch": 3, "at": "q = (1/13, 0, 1/3)", "equivalent_wavevectors": 6, "frequency_cm-1": 43, "speed_km_per_s": 4.9, "lifetime_ps": 17, "percent_of_heat": 2.4}, {"branch": 2, "at": "q = (1/13, 0, 1/3)", "equivalent_wavevectors": 6, "frequency_cm-1": 25, "speed_km_per_s": 3.0, "lifetime_ps": 42, "percent_of_heat": 2.1}, {"branch": 3, "at": "q = (0, 0, 1/3)", "equivalent_wavevectors": 2, "frequency_cm-1": 19, "speed_km_per_s": 5.2, "lifetime_ps": 80, "percent_of_heat": 2.0}], "heat_capacity_weighted_anharmonic_linewidth_percent_of_frequency": 4.1, "cubic_forces_at_classical_thermal_displacements_percent_of_harmonic": 24, "four_phonon_percent_of_heat_carrying_phonons_scattering": 12, "tunnelling_percent_of_conductivity": 6}, "structure": {"cell": {"a": 3.91, "c": 30.517}, "sites": [["Gd", "6c", 0, 0, 0.1196], ["Zn", "6c", 0, 0, 0.3037], ["P", "6c", 0, 0, 0.387], ["O", "6c", 0, 0, 0.1946]], "relaxed_in": "r²SCAN", "starting_structure": "a calculated one from the Materials Project"}, "ground_state": {"method": "r²SCAN", "program": "dft", "energy_above_hull_meV_per_atom": 0, "magnetic_order": "antiferromagnetic"}, "notes_on_the_results": {"notes": ["The forces are those of the antiferromagnetic state that was calculated, at 0 K. Its spins then have less symmetry than the crystal, so the fit averages the force constants over their domains, and misses the harmonic forces by 1.3%. Heat that the spins carry is left out, and so is their scattering of phonons. That scattering would lower the lattice's part, above all where the spins are disordered. In our test at 300 K, MnF₂, MnO and MnTe, and NiO and Fe₂O₃ with a U, came out at 0.7 to 1.4 times their measured conductivities, but Cr₂O₃ at 3.4 times.", "The conductivity would be 14% higher without four-phonon scattering, and unchanged in the relaxation-time approximation.", "Our own correction for the longest sound waves, which phono3py's mesh samples poorly, gives 12% of the conductivity.", "The grains' walls are taken to scatter every phonon. The conductivity in grains includes 0.25 W/(m K) of tunnelling, which was calculated again with the walls' scattering added to the modes' widths. The values by axis within one grain include tunnelling.", "Tunnelling isn't calculated again for the mean values without four-phonon scattering and with one isotope of each element, but is held at 0.24 W/(m K).", "By the fitted force constants, the lowest optical mode at Γ is 78 cm⁻¹, moving the atoms mostly perpendicular to c, with 43% of its kinetic energy on Zn, 39% on Gd and 18% on P; and the lowest mode of the waves that double the cell, at q = (0, 0, 3/2), is 37 cm⁻¹, moving the atoms mostly perpendicular to c, with 76% of its kinetic energy on Gd and 11% on Zn. Under 40 cm⁻¹ the fit can be off by tens of cm⁻¹, and can hide a weak instability. A mode can be low because its atoms are heavy, so these shares needn't show which atom is held most loosely.", "At 600 K its phonons are strongly damped. Heat then also shifts their frequencies, which is left out, and can change the value by a third or more.", "A separate calculation of its harmonic spectrum, by frozen waves, found no imaginary mode at its own wavevectors.", "The remaining notes are on the crystal's structure and ground state.", "Learned potentials relaxed some other structures of this formula and put them higher, and DFT didn't calculate them, so one may still be lower."]}, "run_times": {"this_property": ["Drawing of randomly displaced supercells: 1 s on 4 vCPUs (Intel Xeon).", "r²SCAN single point, 58 runs (spin-polarised): from 25 s (48 atoms, 10 k-points) to 2.7 min (80 atoms, 24 k-points) on 16 vCPUs (AMD EPYC), summing to 50 min.", "PBEsol single point (16 atoms, 36 k-points, spin-polarised): 13 s on 4 vCPUs (AMD EPYC).", "PBEsol single point (16 atoms, 160 k-points, spin-polarised): 11 s on 16 vCPUs (AMD EPYC).", "PBEsol relaxation (16 atoms, 80 k-points, spin-polarised, 6 steps): 14 s on 16 vCPUs (AMD EPYC).", "PBEsol single point with band energies, 2 runs (16 atoms, 160 k-points, spin-polarised): 12 s (bands at 10 k-points) and 24 s (bands at 138 k-points) on 16 vCPUs (AMD EPYC).", "PBEsol DFPT permittivity and Born charges with their ground state (16 atoms, 160 k-points, further k-points of its own for the field's response, spin-polarised): 88 s on 16 vCPUs (AMD EPYC).", "phono3py and FourPhonon, phonon Boltzmann transport with three-phonon scattering and randomly sampled four-phonon processes, after a fit of force constants to given forces (8 atoms, 1,521 three-phonon q-points): 3.0 min on 16 vCPUs (AMD EPYC).", "Together these used 15 vCPU-hours."]}}